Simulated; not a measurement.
{"formula": "Co3Sn2", "space_group": "R-3m", "property": "electric field gradients and quadrupole couplings", "method": {"name": "r²SCAN", "program": "dft", "known_error": "These runs use the DFT code's usual PAW data, as the ground state did."}, "notes": ["The gradients are for atoms at rest. Vzz is the tensor's principal value of largest size. A coupling is the size of eQVzz/h, for the isotope's tabulated quadrupole moment Q (Stone, IAEA, INDC(NDS)-0833, 2021). A site's number counts its element's sites in the structure's order.", "Spin–orbit coupling is left out, which can move the gradients at and beside Sn. In our tests it moved some heavy elements' by next to nothing, and Bi's in Bi₂Se₃ by over half.", "The gradients are those of the magnetic state, whose order, uneven filling of the orbitals or slight distortion can give a site a gradient or an asymmetry that the structure's symmetry forbids. Where it makes a site's atoms differ, the largest is given. An NQR line leaves out the hyperfine field of that order, which would split it.", "The remaining notes are on the crystal's structure and ground state.", "r²SCAN puts the magnetic metals Cr, Fe and Co too low in energy beside many of their compounds, so one that has been made can seem unstable, most of all where that element is among its competing phases. r²SCAN puts grey tin, the reference for Sn, about 0.1 eV per atom too far below white tin, the metal (against the real difference in Mehl et al., arXiv:2010.07168). So a metal's formation energy can be about 0.1 eV too high for each Sn atom, as our fit to measured intermetallics also finds, with a wide scatter. That changes its energy above the hull only where elemental Sn is a competing phase.", "r²SCAN can give a metal moments that are too large, or that the real one lacks, and can choose the wrong order."], "caution": "Some of these results are doubtful; see the notes after them.", "structure": {"cell": {"a": 5.304, "c": 19.404}, "sites": [["Co", "18h", 0.1627, 0.8373, 0.4462], ["Sn", "6c", 0, 0, 0.1055], ["Sn", "6c", 0, 0, 0.3331]], "relaxed_in": "r²SCAN", "starting_structure": "a guess, made by putting other elements into another crystal's structure, and relaxing or resizing it with learned potentials"}, "values": {"sites": {"Co": {"Vzz_1e21_V_per_m2": 2.59, "asymmetry": 0.07, "Vzz_axis": "towards a neighbouring Sn", "isotope": "59Co", "quadrupole_coupling_size_MHz": 26.3, "highest_NQR_line_MHz": 5.63}, "Sn1": {"Vzz_1e21_V_per_m2": 15.4, "asymmetry": 0.0}, "Sn2": {"Vzz_1e21_V_per_m2": -22.9, "asymmetry": 0.0}}}, "ground_state": {"method": "r²SCAN", "program": "dft", "energy_above_hull_meV_per_atom": 111, "magnetic_order": "ferromagnetic", "kind_of_order_is_decided_in_this_method": false}, "notes_on_the_results": {"notes": ["Among the atoms of Co, Vzz lies along 3 different directions.", "By Löwdin's projections in the DFT code, Co's d orbitals hold 7.85 electrons, and dxy + dx²−y² − (dxz + dyz)/2 − dz² is +0.12, with z along the axis of Vzz. These counts move charge from anions to cations, so they compare only between sites with like neighbours, and to about 0.03 electron. A positive imbalance makes Vzz more positive, but uneven p orbitals, which aren't counted, often outweigh it.", "At Sn1 and Sn2, a coarser mesh of k-points may change the gradient by up to a quarter, or by 0.04 × 10²¹ V/m² where it is small.", "The remaining notes are on the crystal's structure and ground state.", "Another structure of this formula, one from the Materials Project in space group Pnma, lies 14 meV per atom below the crystal.", "The magnetic order is undecided, since the lowest states are too close to rank with confidence."]}, "run_times": {"this_property": ["r²SCAN single point with electric field gradients (10 atoms, 2,560 k-points, spin-polarised): 61 s on 16 vCPUs (Intel Xeon).", "r²SCAN single point with electric field gradients on a coarser k-mesh as a check (10 atoms, 1,372 k-points, spin-polarised): 3.1 min on 16 vCPUs (Intel Xeon).", "r²SCAN single point (10 atoms, 784 k-points, spin-polarised): 4.1 min on 16 vCPUs (AMD EPYC).", "Together these used 2.2 vCPU-hours."]}}